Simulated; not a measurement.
{"formula": "Dy", "space_group": "P6_3/mmc", "property": "the elastic constants, and the bulk, shear and Young's moduli", "method": {"name": "small strains, starting from the crystal as relaxed in revPBE", "program": "our DFT code", "run_in": "revPBE", "as_run": ["Our DFT code strained the relaxed crystal, in revPBE."], "in_general": "The cell is strained slightly along each independent direction, its atoms are relaxed, and the elastic constants are read from the stresses, in the ground state's own method and magnetic order. The moduli are Hill's means for a dense polycrystal at 0 K. They say how a perfect crystal gives at first, and nothing of when it yields or breaks. Our DFT code, VASP or ABINIT gives the forces and stresses, and our own scripts fit the constants to them. Outside our DFT code they also relax the atoms, and they correct VASP's stress for its cutoff.", "caveats": ["Our PAW files hold the 4f electrons of Dy in the core, as those of a trivalent ion, so its 4f moments and levels are left out unless a method treats that shell by name."]}, "notes": ["Our DFT code strained the relaxed crystal, in revPBE."], "values": {"bulk_modulus_in_GPa": 39, "shear_modulus_in_GPa": 26, "Young's_modulus_in_GPa": 64}, "structure": {"cell": {"a": 3.661, "c": 5.685}, "sites": [["Dy", "2c", "1/3", "2/3", 0.25]], "relaxed_in": "revPBE", "starting_structure": "a measured one from the Crystallography Open Database"}, "notes_on_the_results": {"notes": ["Elastic constants in GPa (atoms relaxed under strains of about 2%, x along a and y in the plane of a and b): C₁₁ = 72.6, C₁₂ = 20.9, C₁₃ = 21.2, C₃₃ = 80.4, C₄₄ = 25.4.", "A polycrystal, by Hill's mean: bulk modulus 39.1 GPa, shear modulus 26.1 GPa, Young's modulus 64.0 GPa, Poisson's ratio 0.23."]}, "run_times": {"this_calculation": ["Our DFT code, revPBE relaxation in a fixed cell for the elastic constants, 2 runs (2 atoms, 7,260 k-points, 1 step): 3 to 6 s each on 4 vCPUs.", "Our DFT code, revPBE relaxation in a fixed cell for the elastic constants, 2 runs (2 atoms, 7,260 k-points, 3 steps): 9 to 10 s each on 16 vCPUs (AMD EPYC).", "Together these used 5.7 vCPU-minutes."]}}